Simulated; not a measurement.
{"series": "Trapped holes in amorphous In–Ga–Zn oxide (In:Ga:Zn = 4:2:3)", "what_changes": "the site", "about": "These values are gathered from the members' own records, and the series may have further members that aren't given here. A pair of members is compared in the methods that have both. The methods disagree on it if two put it in opposite orders, each by more than any stated margin, and it's otherwise too close to tell if one is within that margin. Signs are counted likewise. A percentage is null where the mean size is within the margin. Agreement between methods doesn't show that they're right.", "quantities": [{"quantity": "the level (+2/0) from the conduction edge, in eV", "methods_and_checks": ["Plane-wave PAW DFT in our DFT code, in periodic amorphous cells of about 72 metal atoms that a learned potential quenched and r²SCAN relaxed. r²SCAN found the structures, and the hybrids are single points there. DD-PBE0 has 1/ε∞ of exact exchange, and HISS is a double range-separated hybrid. Each site is an O that was chosen for having the largest share of its cell's highest filled level in r²SCAN. \"HSE06, relaxed\" is no single point, but has each structure converged again in HSE06. At each charge DFT relaxed starting structures about the site. Where a first round of those gave a form of the wanted sort, with an even number of electrons, a learned potential proposed more. The lowest form of that sort was taken, which needn't be the lowest in the cell. Where hops were searched, it then settled, step by step, into any lower minimum that it reaches with its charge kept, either over less than 0.2 eV or, if that minimum is no hop away, by a way no higher than its lowest hop. The film wasn't annealed about it. No atom comes or goes, and charge 0 is the perfect film. At +2 two O are bonded, as a peroxide. The first starts lay within about 3.5 Å of the chosen O, and were followed wherever they relaxed to. At +1 one hole is trapped, within 4.2 Å of the chosen O, and may lie on other atoms. A single hole counts as trapped if two atoms have at least 0.45 of its spin in r²SCAN, by Hirshfeld's moments. r²SCAN tends to spread a hole, and to distort the film too little about it. It may find none where a hybrid would, and the hybrids' single points may bind one too weakly. That, or a missed form, would make the correlation energy U too low. So a hole was also relaxed in HSE06 directly, with the metals pushed back from one O near the defect, and the spin set there. It began from r²SCAN's lowest minimum, or from the form with no hole, and r²SCAN's starts may include its result. In \"HSE06, relaxed\", levels and comparisons between sites take the lower of the two forms, unless that hole went over 4.2 Å away. Where it's over 0.1 eV the lower, those comparisons leave out the other methods' values that involve this charge, as a film's means always do. They leave out those values in every method where HSE06's hole didn't stay at the defect, and r²SCAN's lies over 0.2 eV above one that spread or went elsewhere. A formation energy has the Fermi level at the same method's conduction edge and has Kumagai and Oba's correction for a charge's images. A level (q/q′) is the Fermi level at which those charges' lowest forms tie. Unless they say otherwise, levels are counted from the same method's conduction edge in the perfect cell, with its atoms at rest, so a positive one is in the band. The valence edge is that cell's highest filled level, and a level under it means that the holes would rather be in the band. Two charges' forms may lie at different places, and what is calculated from both then includes the energy of that move. A site that has no such form, as one that traps nothing, has no value. At 30 sites of ten such defects in three compositions, r²SCAN's search was repeated with up to twice the starts and other random shakes. Of their 55 forms, 51 kept their energy within 0.05 eV. The other four differed by 0.3 to 0.5 eV (20 to 35% of r²SCAN's mean gap), two each way, so a search can miss a lower form. In cells four times as large, relaxed again in r²SCAN at the lower cutoff and with no new search, 55 formation energies moved by 0.13 eV, and 39 levels by 0.12 (root mean squares; both about 9% of that gap). Those of charged added O, of two holes and of two trapped electrons moved by up to 0.5. One lone hole spread further there. At the same structures, 16 r²SCAN levels differed in VASP by 0.04 eV, and 47 formation energies by 0.08 (root mean squares; 3 and 6% of that gap). From each method's conduction edge, 27 two-electron levels of added O, and of N, F or Cl in an O's place, lay on average 0.60 eV higher in r²SCAN than in the RPA with G₀W₀'s edge, and 0.42 higher in HSE06 (20 and 14% of G₀W₀'s gap). DD-PBE0's and HISS's differed from the RPA's by 2 and 4% of it (root mean squares). No energy or level of this defect in an amorphous film was compared with a measurement, so those and their trends with composition are unchecked. We found no sound measured energy of a peroxide of In, Ga or Zn. In crystals, the enthalpies of making Li₂O₂, SrO₂ and BaO₂ from their metals' oxides and O₂ were compared with measured ones, at 298 K and with r²SCAN's harmonic modes. HSE06's were too high by 0.29 eV for each added O (a root mean square; 49% of their size), which misses our bar of 0.2 eV, DD-PBE0's by 49%, HISS's by 41% and r²SCAN's by 27%. HSE06's changes between metals were off by 17% of the measured changes, within our bar of 50%. In crystalline β-Ga₂O₃ a spin resonance is put down to a hole that traps itself on one O, though that is disputed. r²SCAN's search found none there, which is a miss. HSE06's direct relaxation was added after that, and so doesn't count, but traps one, with its level 0.14 eV (3% of the gap) over the valence edge. HSE06's gap of amorphous InGaZnO₄ is 21% under measured ones, and DD-PBE0's and HISS's are 8 to 9% over."], "members": [{"member": "cell 1, site 127", "r²SCAN": -1.24, "HSE06": -1.43, "DD-PBE0": -1.81, "HISS": -1.94, "HSE06, relaxed": -1.44}, {"member": "cell 2, site 127", "r²SCAN": -1.36, "HSE06": -1.53, "DD-PBE0": -1.9, "HISS": -2.0, "HSE06, relaxed": -1.54}, {"member": "cell 3, site 101", "note": "Its defect led to a lower form of the cell.", "r²SCAN": -1.43, "HSE06": -1.59, "DD-PBE0": -1.95, "HISS": -1.97, "HSE06, relaxed": -1.61}, {"member": "cell 4, site 87", "r²SCAN": -0.96, "HSE06": -1.11, "DD-PBE0": -1.48, "HISS": -1.51, "HSE06, relaxed": -1.13}, {"member": "cell 5, site 82", "r²SCAN": -1.27, "HSE06": -1.49, "DD-PBE0": -1.87, "HISS": -2.02, "HSE06, relaxed": -1.51}, {"member": "cell 6, site 142", "r²SCAN": -1.22, "HSE06": -1.39, "DD-PBE0": -1.76, "HISS": -1.79, "HSE06, relaxed": -1.44}], "agreement": {"margin": 0.05, "all methods": {"on_each_member's_sign": {"agree": 6, "disagree": 0}, "on_each_pair's_order": {"agree": 8, "disagree": 0, "too_close_to_tell": 7}}, "HSE06 against r²SCAN": {"on_each_member's_sign": {"agree": 6, "disagree": 0}, "on_each_pair's_order": {"agree": 11, "disagree": 0, "too_close_to_tell": 4}, "mean_difference": -0.177, "mean_absolute_difference_as_percent_of_the_mean_size": 14.2, "mean_absolute_difference_in_changes_between_members_as_percent_of_their_mean_size": 15.7}, "DD-PBE0 against r²SCAN": {"on_each_member's_sign": {"agree": 6, "disagree": 0}, "on_each_pair's_order": {"agree": 10, "disagree": 0, "too_close_to_tell": 5}, "mean_difference": -0.548, "mean_absolute_difference_as_percent_of_the_mean_size": 44.0, "mean_absolute_difference_in_changes_between_members_as_percent_of_their_mean_size": 19.6}, "HISS against r²SCAN": {"on_each_member's_sign": {"agree": 6, "disagree": 0}, "on_each_pair's_order": {"agree": 8, "disagree": 0, "too_close_to_tell": 7}, "mean_difference": -0.625, "mean_absolute_difference_as_percent_of_the_mean_size": 50.1, "mean_absolute_difference_in_changes_between_members_as_percent_of_their_mean_size": 56.1}, "HSE06, relaxed against r²SCAN": {"on_each_member's_sign": {"agree": 6, "disagree": 0}, "on_each_pair's_order": {"agree": 11, "disagree": 0, "too_close_to_tell": 4}, "mean_difference": -0.198, "mean_absolute_difference_as_percent_of_the_mean_size": 15.9, "mean_absolute_difference_in_changes_between_members_as_percent_of_their_mean_size": 17.5}}}, {"quantity": "the level (+2/+1) from the conduction edge, in eV", "methods_and_checks": ["Plane-wave PAW DFT in our DFT code, in periodic amorphous cells of about 72 metal atoms that a learned potential quenched and r²SCAN relaxed. r²SCAN found the structures, and the hybrids are single points there. DD-PBE0 has 1/ε∞ of exact exchange, and HISS is a double range-separated hybrid. Each site is an O that was chosen for having the largest share of its cell's highest filled level in r²SCAN. \"HSE06, relaxed\" is no single point, but has each structure converged again in HSE06. At each charge DFT relaxed starting structures about the site. Where a first round of those gave a form of the wanted sort, with an even number of electrons, a learned potential proposed more. The lowest form of that sort was taken, which needn't be the lowest in the cell. Where hops were searched, it then settled, step by step, into any lower minimum that it reaches with its charge kept, either over less than 0.2 eV or, if that minimum is no hop away, by a way no higher than its lowest hop. The film wasn't annealed about it. No atom comes or goes, and charge 0 is the perfect film. At +2 two O are bonded, as a peroxide. The first starts lay within about 3.5 Å of the chosen O, and were followed wherever they relaxed to. At +1 one hole is trapped, within 4.2 Å of the chosen O, and may lie on other atoms. A single hole counts as trapped if two atoms have at least 0.45 of its spin in r²SCAN, by Hirshfeld's moments. r²SCAN tends to spread a hole, and to distort the film too little about it. It may find none where a hybrid would, and the hybrids' single points may bind one too weakly. That, or a missed form, would make the correlation energy U too low. So a hole was also relaxed in HSE06 directly, with the metals pushed back from one O near the defect, and the spin set there. It began from r²SCAN's lowest minimum, or from the form with no hole, and r²SCAN's starts may include its result. In \"HSE06, relaxed\", levels and comparisons between sites take the lower of the two forms, unless that hole went over 4.2 Å away. Where it's over 0.1 eV the lower, those comparisons leave out the other methods' values that involve this charge, as a film's means always do. They leave out those values in every method where HSE06's hole didn't stay at the defect, and r²SCAN's lies over 0.2 eV above one that spread or went elsewhere. A formation energy has the Fermi level at the same method's conduction edge and has Kumagai and Oba's correction for a charge's images. A level (q/q′) is the Fermi level at which those charges' lowest forms tie. Unless they say otherwise, levels are counted from the same method's conduction edge in the perfect cell, with its atoms at rest, so a positive one is in the band. The valence edge is that cell's highest filled level, and a level under it means that the holes would rather be in the band. Two charges' forms may lie at different places, and what is calculated from both then includes the energy of that move. A site that has no such form, as one that traps nothing, has no value. At 30 sites of ten such defects in three compositions, r²SCAN's search was repeated with up to twice the starts and other random shakes. Of their 55 forms, 51 kept their energy within 0.05 eV. The other four differed by 0.3 to 0.5 eV (20 to 35% of r²SCAN's mean gap), two each way, so a search can miss a lower form. In cells four times as large, relaxed again in r²SCAN at the lower cutoff and with no new search, 55 formation energies moved by 0.13 eV, and 39 levels by 0.12 (root mean squares; both about 9% of that gap). Those of charged added O, of two holes and of two trapped electrons moved by up to 0.5. One lone hole spread further there. At the same structures, 16 r²SCAN levels differed in VASP by 0.04 eV, and 47 formation energies by 0.08 (root mean squares; 3 and 6% of that gap). From each method's conduction edge, 27 two-electron levels of added O, and of N, F or Cl in an O's place, lay on average 0.60 eV higher in r²SCAN than in the RPA with G₀W₀'s edge, and 0.42 higher in HSE06 (20 and 14% of G₀W₀'s gap). DD-PBE0's and HISS's differed from the RPA's by 2 and 4% of it (root mean squares). No energy or level of this defect in an amorphous film was compared with a measurement, so those and their trends with composition are unchecked. We found no sound measured energy of a peroxide of In, Ga or Zn. In crystals, the enthalpies of making Li₂O₂, SrO₂ and BaO₂ from their metals' oxides and O₂ were compared with measured ones, at 298 K and with r²SCAN's harmonic modes. HSE06's were too high by 0.29 eV for each added O (a root mean square; 49% of their size), which misses our bar of 0.2 eV, DD-PBE0's by 49%, HISS's by 41% and r²SCAN's by 27%. HSE06's changes between metals were off by 17% of the measured changes, within our bar of 50%. In crystalline β-Ga₂O₃ a spin resonance is put down to a hole that traps itself on one O, though that is disputed. r²SCAN's search found none there, which is a miss. HSE06's direct relaxation was added after that, and so doesn't count, but traps one, with its level 0.14 eV (3% of the gap) over the valence edge. HSE06's gap of amorphous InGaZnO₄ is 21% under measured ones, and DD-PBE0's and HISS's are 8 to 9% over."], "members": [{"member": "cell 1, site 127", "r²SCAN": -1.33, "HSE06": -1.3, "DD-PBE0": -1.67, "HISS": -1.74, "HSE06, relaxed": -1.32}, {"member": "cell 2, site 127", "note": "Its charges' forms lie 4.2 Å apart.", "r²SCAN": -1.36, "HSE06": -1.29, "DD-PBE0": -1.67, "HISS": -1.78, "HSE06, relaxed": -1.31}, {"member": "cell 4, site 87", "note": "Its charges' forms lie 2.1 Å apart.", "r²SCAN": -0.79, "HSE06": -0.69, "DD-PBE0": -1.06, "HISS": -1.08, "HSE06, relaxed": -0.74}, {"member": "cell 5, site 82", "r²SCAN": -1.35, "HSE06": -1.41, "DD-PBE0": -1.81, "HISS": -2.04, "HSE06, relaxed": -1.44}, {"member": "cell 6, site 142", "r²SCAN": -1.31, "HSE06": -0.94, "DD-PBE0": -1.26, "HISS": -1.11, "HSE06, relaxed": -1.11}], "agreement": {"margin": 0.05, "all methods": {"on_each_member's_sign": {"agree": 5, "disagree": 0}, "on_each_pair's_order": {"agree": 3, "disagree": 0, "too_close_to_tell": 7}}, "HSE06 against r²SCAN": {"on_each_member's_sign": {"agree": 5, "disagree": 0}, "on_each_pair's_order": {"agree": 4, "disagree": 0, "too_close_to_tell": 6}, "mean_difference": 0.102, "mean_absolute_difference_as_percent_of_the_mean_size": 10.3, "mean_absolute_difference_in_changes_between_members_as_percent_of_their_mean_size": 78.8}, "DD-PBE0 against r²SCAN": {"on_each_member's_sign": {"agree": 5, "disagree": 0}, "on_each_pair's_order": {"agree": 4, "disagree": 0, "too_close_to_tell": 6}, "mean_difference": -0.266, "mean_absolute_difference_as_percent_of_the_mean_size": 23.3, "mean_absolute_difference_in_changes_between_members_as_percent_of_their_mean_size": 92.4}, "HISS against r²SCAN": {"on_each_member's_sign": {"agree": 5, "disagree": 0}, "on_each_pair's_order": {"agree": 3, "disagree": 0, "too_close_to_tell": 7}, "mean_difference": -0.322, "mean_absolute_difference_as_percent_of_the_mean_size": 32.7, "mean_absolute_difference_in_changes_between_members_as_percent_of_their_mean_size": 161.9}, "HSE06, relaxed against r²SCAN": {"on_each_member's_sign": {"agree": 5, "disagree": 0}, "on_each_pair's_order": {"agree": 4, "disagree": 0, "too_close_to_tell": 6}, "mean_difference": 0.044, "mean_absolute_difference_as_percent_of_the_mean_size": 6.5, "mean_absolute_difference_in_changes_between_members_as_percent_of_their_mean_size": 52.5}}}, {"quantity": "the level (+1/0) from the conduction edge, in eV", "methods_and_checks": ["Plane-wave PAW DFT in our DFT code, in periodic amorphous cells of about 72 metal atoms that a learned potential quenched and r²SCAN relaxed. r²SCAN found the structures, and the hybrids are single points there. DD-PBE0 has 1/ε∞ of exact exchange, and HISS is a double range-separated hybrid. Each site is an O that was chosen for having the largest share of its cell's highest filled level in r²SCAN. \"HSE06, relaxed\" is no single point, but has each structure converged again in HSE06. At each charge DFT relaxed starting structures about the site. Where a first round of those gave a form of the wanted sort, with an even number of electrons, a learned potential proposed more. The lowest form of that sort was taken, which needn't be the lowest in the cell. Where hops were searched, it then settled, step by step, into any lower minimum that it reaches with its charge kept, either over less than 0.2 eV or, if that minimum is no hop away, by a way no higher than its lowest hop. The film wasn't annealed about it. No atom comes or goes, and charge 0 is the perfect film. At +2 two O are bonded, as a peroxide. The first starts lay within about 3.5 Å of the chosen O, and were followed wherever they relaxed to. At +1 one hole is trapped, within 4.2 Å of the chosen O, and may lie on other atoms. A single hole counts as trapped if two atoms have at least 0.45 of its spin in r²SCAN, by Hirshfeld's moments. r²SCAN tends to spread a hole, and to distort the film too little about it. It may find none where a hybrid would, and the hybrids' single points may bind one too weakly. That, or a missed form, would make the correlation energy U too low. So a hole was also relaxed in HSE06 directly, with the metals pushed back from one O near the defect, and the spin set there. It began from r²SCAN's lowest minimum, or from the form with no hole, and r²SCAN's starts may include its result. In \"HSE06, relaxed\", levels and comparisons between sites take the lower of the two forms, unless that hole went over 4.2 Å away. Where it's over 0.1 eV the lower, those comparisons leave out the other methods' values that involve this charge, as a film's means always do. They leave out those values in every method where HSE06's hole didn't stay at the defect, and r²SCAN's lies over 0.2 eV above one that spread or went elsewhere. A formation energy has the Fermi level at the same method's conduction edge and has Kumagai and Oba's correction for a charge's images. A level (q/q′) is the Fermi level at which those charges' lowest forms tie. Unless they say otherwise, levels are counted from the same method's conduction edge in the perfect cell, with its atoms at rest, so a positive one is in the band. The valence edge is that cell's highest filled level, and a level under it means that the holes would rather be in the band. Two charges' forms may lie at different places, and what is calculated from both then includes the energy of that move. A site that has no such form, as one that traps nothing, has no value. At 30 sites of ten such defects in three compositions, r²SCAN's search was repeated with up to twice the starts and other random shakes. Of their 55 forms, 51 kept their energy within 0.05 eV. The other four differed by 0.3 to 0.5 eV (20 to 35% of r²SCAN's mean gap), two each way, so a search can miss a lower form. In cells four times as large, relaxed again in r²SCAN at the lower cutoff and with no new search, 55 formation energies moved by 0.13 eV, and 39 levels by 0.12 (root mean squares; both about 9% of that gap). Those of charged added O, of two holes and of two trapped electrons moved by up to 0.5. One lone hole spread further there. At the same structures, 16 r²SCAN levels differed in VASP by 0.04 eV, and 47 formation energies by 0.08 (root mean squares; 3 and 6% of that gap). From each method's conduction edge, 27 two-electron levels of added O, and of N, F or Cl in an O's place, lay on average 0.60 eV higher in r²SCAN than in the RPA with G₀W₀'s edge, and 0.42 higher in HSE06 (20 and 14% of G₀W₀'s gap). DD-PBE0's and HISS's differed from the RPA's by 2 and 4% of it (root mean squares). No energy or level of this defect in an amorphous film was compared with a measurement, so those and their trends with composition are unchecked. We found no sound measured energy of a peroxide of In, Ga or Zn. In crystals, the enthalpies of making Li₂O₂, SrO₂ and BaO₂ from their metals' oxides and O₂ were compared with measured ones, at 298 K and with r²SCAN's harmonic modes. HSE06's were too high by 0.29 eV for each added O (a root mean square; 49% of their size), which misses our bar of 0.2 eV, DD-PBE0's by 49%, HISS's by 41% and r²SCAN's by 27%. HSE06's changes between metals were off by 17% of the measured changes, within our bar of 50%. In crystalline β-Ga₂O₃ a spin resonance is put down to a hole that traps itself on one O, though that is disputed. r²SCAN's search found none there, which is a miss. HSE06's direct relaxation was added after that, and so doesn't count, but traps one, with its level 0.14 eV (3% of the gap) over the valence edge. HSE06's gap of amorphous InGaZnO₄ is 21% under measured ones, and DD-PBE0's and HISS's are 8 to 9% over."], "members": [{"member": "cell 1, site 127", "r²SCAN": -1.15, "HSE06": -1.56, "DD-PBE0": -1.94, "HISS": -2.15, "HSE06, relaxed": -1.57}, {"member": "cell 2, site 127", "r²SCAN": -1.35, "HSE06": -1.76, "DD-PBE0": -2.14, "HISS": -2.21, "HSE06, relaxed": -1.76}, {"member": "cell 4, site 87", "r²SCAN": -1.13, "HSE06": -1.52, "DD-PBE0": -1.9, "HISS": -1.95, "HSE06, relaxed": -1.52}, {"member": "cell 5, site 82", "r²SCAN": -1.19, "HSE06": -1.56, "DD-PBE0": -1.93, "HISS": -2.0, "HSE06, relaxed": -1.58}, {"member": "cell 6, site 142", "r²SCAN": -1.12, "HSE06": -1.84, "DD-PBE0": -2.26, "HISS": -2.47, "HSE06, relaxed": -1.77}], "agreement": {"margin": 0.05, "all methods": {"on_each_member's_sign": {"agree": 5, "disagree": 0}, "on_each_pair's_order": {"agree": 3, "disagree": 2, "too_close_to_tell": 5}}, "HSE06 against r²SCAN": {"on_each_member's_sign": {"agree": 5, "disagree": 0}, "on_each_pair's_order": {"agree": 3, "disagree": 2, "too_close_to_tell": 5}, "mean_difference": -0.46, "mean_absolute_difference_as_percent_of_the_mean_size": 38.7, "mean_absolute_difference_in_changes_between_members_as_percent_of_their_mean_size": 138.5}, "DD-PBE0 against r²SCAN": {"on_each_member's_sign": {"agree": 5, "disagree": 0}, "on_each_pair's_order": {"agree": 3, "disagree": 2, "too_close_to_tell": 5}, "mean_difference": -0.846, "mean_absolute_difference_as_percent_of_the_mean_size": 71.2, "mean_absolute_difference_in_changes_between_members_as_percent_of_their_mean_size": 157.7}, "HISS against r²SCAN": {"on_each_member's_sign": {"agree": 5, "disagree": 0}, "on_each_pair's_order": {"agree": 3, "disagree": 2, "too_close_to_tell": 5}, "mean_difference": -0.968, "mean_absolute_difference_as_percent_of_the_mean_size": 81.5, "mean_absolute_difference_in_changes_between_members_as_percent_of_their_mean_size": 242.3}, "HSE06, relaxed against r²SCAN": {"on_each_member's_sign": {"agree": 5, "disagree": 0}, "on_each_pair's_order": {"agree": 4, "disagree": 1, "too_close_to_tell": 5}, "mean_difference": -0.452, "mean_absolute_difference_as_percent_of_the_mean_size": 38.0, "mean_absolute_difference_in_changes_between_members_as_percent_of_their_mean_size": 105.8}}}, {"quantity": "the level (+2/0) over the valence edge, in eV", "methods_and_checks": ["Plane-wave PAW DFT in our DFT code, in periodic amorphous cells of about 72 metal atoms that a learned potential quenched and r²SCAN relaxed. r²SCAN found the structures, and the hybrids are single points there. DD-PBE0 has 1/ε∞ of exact exchange, and HISS is a double range-separated hybrid. Each site is an O that was chosen for having the largest share of its cell's highest filled level in r²SCAN. \"HSE06, relaxed\" is no single point, but has each structure converged again in HSE06. At each charge DFT relaxed starting structures about the site. Where a first round of those gave a form of the wanted sort, with an even number of electrons, a learned potential proposed more. The lowest form of that sort was taken, which needn't be the lowest in the cell. Where hops were searched, it then settled, step by step, into any lower minimum that it reaches with its charge kept, either over less than 0.2 eV or, if that minimum is no hop away, by a way no higher than its lowest hop. The film wasn't annealed about it. No atom comes or goes, and charge 0 is the perfect film. At +2 two O are bonded, as a peroxide. The first starts lay within about 3.5 Å of the chosen O, and were followed wherever they relaxed to. At +1 one hole is trapped, within 4.2 Å of the chosen O, and may lie on other atoms. A single hole counts as trapped if two atoms have at least 0.45 of its spin in r²SCAN, by Hirshfeld's moments. r²SCAN tends to spread a hole, and to distort the film too little about it. It may find none where a hybrid would, and the hybrids' single points may bind one too weakly. That, or a missed form, would make the correlation energy U too low. So a hole was also relaxed in HSE06 directly, with the metals pushed back from one O near the defect, and the spin set there. It began from r²SCAN's lowest minimum, or from the form with no hole, and r²SCAN's starts may include its result. In \"HSE06, relaxed\", levels and comparisons between sites take the lower of the two forms, unless that hole went over 4.2 Å away. Where it's over 0.1 eV the lower, those comparisons leave out the other methods' values that involve this charge, as a film's means always do. They leave out those values in every method where HSE06's hole didn't stay at the defect, and r²SCAN's lies over 0.2 eV above one that spread or went elsewhere. A formation energy has the Fermi level at the same method's conduction edge and has Kumagai and Oba's correction for a charge's images. A level (q/q′) is the Fermi level at which those charges' lowest forms tie. Unless they say otherwise, levels are counted from the same method's conduction edge in the perfect cell, with its atoms at rest, so a positive one is in the band. The valence edge is that cell's highest filled level, and a level under it means that the holes would rather be in the band. Two charges' forms may lie at different places, and what is calculated from both then includes the energy of that move. A site that has no such form, as one that traps nothing, has no value. At 30 sites of ten such defects in three compositions, r²SCAN's search was repeated with up to twice the starts and other random shakes. Of their 55 forms, 51 kept their energy within 0.05 eV. The other four differed by 0.3 to 0.5 eV (20 to 35% of r²SCAN's mean gap), two each way, so a search can miss a lower form. In cells four times as large, relaxed again in r²SCAN at the lower cutoff and with no new search, 55 formation energies moved by 0.13 eV, and 39 levels by 0.12 (root mean squares; both about 9% of that gap). Those of charged added O, of two holes and of two trapped electrons moved by up to 0.5. One lone hole spread further there. At the same structures, 16 r²SCAN levels differed in VASP by 0.04 eV, and 47 formation energies by 0.08 (root mean squares; 3 and 6% of that gap). From each method's conduction edge, 27 two-electron levels of added O, and of N, F or Cl in an O's place, lay on average 0.60 eV higher in r²SCAN than in the RPA with G₀W₀'s edge, and 0.42 higher in HSE06 (20 and 14% of G₀W₀'s gap). DD-PBE0's and HISS's differed from the RPA's by 2 and 4% of it (root mean squares). No energy or level of this defect in an amorphous film was compared with a measurement, so those and their trends with composition are unchecked. We found no sound measured energy of a peroxide of In, Ga or Zn. In crystals, the enthalpies of making Li₂O₂, SrO₂ and BaO₂ from their metals' oxides and O₂ were compared with measured ones, at 298 K and with r²SCAN's harmonic modes. HSE06's were too high by 0.29 eV for each added O (a root mean square; 49% of their size), which misses our bar of 0.2 eV, DD-PBE0's by 49%, HISS's by 41% and r²SCAN's by 27%. HSE06's changes between metals were off by 17% of the measured changes, within our bar of 50%. In crystalline β-Ga₂O₃ a spin resonance is put down to a hole that traps itself on one O, though that is disputed. r²SCAN's search found none there, which is a miss. HSE06's direct relaxation was added after that, and so doesn't count, but traps one, with its level 0.14 eV (3% of the gap) over the valence edge. HSE06's gap of amorphous InGaZnO₄ is 21% under measured ones, and DD-PBE0's and HISS's are 8 to 9% over."], "members": [{"member": "cell 1, site 127", "r²SCAN": -0.07, "HSE06": 0.81, "DD-PBE0": 1.29, "HISS": 1.24, "HSE06, relaxed": 0.85}, {"member": "cell 2, site 127", "r²SCAN": -0.1, "HSE06": 0.83, "DD-PBE0": 1.32, "HISS": 1.32, "HSE06, relaxed": 0.85}, {"member": "cell 3, site 101", "note": "Its defect led to a lower form of the cell.", "r²SCAN": -0.43, "HSE06": 0.53, "DD-PBE0": 1.01, "HISS": 1.0, "HSE06, relaxed": 0.58}, {"member": "cell 4, site 87", "r²SCAN": 0.07, "HSE06": 0.98, "DD-PBE0": 1.47, "HISS": 1.51, "HSE06, relaxed": 1.01}, {"member": "cell 5, site 82", "r²SCAN": -0.15, "HSE06": 0.72, "DD-PBE0": 1.19, "HISS": 1.13, "HSE06, relaxed": 0.76}, {"member": "cell 6, site 142", "r²SCAN": -0.2, "HSE06": 0.75, "DD-PBE0": 1.24, "HISS": 1.25, "HSE06, relaxed": 0.76}], "agreement": {"margin": 0.05, "all methods": {"on_each_member's_sign": {"agree": 1, "disagree": 5}, "on_each_pair's_order": {"agree": 11, "disagree": 0, "too_close_to_tell": 4}}, "HSE06 against r²SCAN": {"on_each_member's_sign": {"agree": 1, "disagree": 5}, "on_each_pair's_order": {"agree": 12, "disagree": 0, "too_close_to_tell": 3}, "mean_difference": 0.917, "mean_absolute_difference_as_percent_of_the_mean_size": 539.2, "mean_absolute_difference_in_changes_between_members_as_percent_of_their_mean_size": 23.1}, "DD-PBE0 against r²SCAN": {"on_each_member's_sign": {"agree": 1, "disagree": 5}, "on_each_pair's_order": {"agree": 11, "disagree": 0, "too_close_to_tell": 4}, "mean_difference": 1.4, "mean_absolute_difference_as_percent_of_the_mean_size": 823.5, "mean_absolute_difference_in_changes_between_members_as_percent_of_their_mean_size": 25.9}, "HISS against r²SCAN": {"on_each_member's_sign": {"agree": 1, "disagree": 5}, "on_each_pair's_order": {"agree": 11, "disagree": 0, "too_close_to_tell": 4}, "mean_difference": 1.39, "mean_absolute_difference_as_percent_of_the_mean_size": 816.7, "mean_absolute_difference_in_changes_between_members_as_percent_of_their_mean_size": 42.5}, "HSE06, relaxed against r²SCAN": {"on_each_member's_sign": {"agree": 1, "disagree": 5}, "on_each_pair's_order": {"agree": 12, "disagree": 0, "too_close_to_tell": 3}, "mean_difference": 0.948, "mean_absolute_difference_as_percent_of_the_mean_size": 557.8, "mean_absolute_difference_in_changes_between_members_as_percent_of_their_mean_size": 21.4}}}, {"quantity": "the level (+2/+1) over the valence edge, in eV", "methods_and_checks": ["Plane-wave PAW DFT in our DFT code, in periodic amorphous cells of about 72 metal atoms that a learned potential quenched and r²SCAN relaxed. r²SCAN found the structures, and the hybrids are single points there. DD-PBE0 has 1/ε∞ of exact exchange, and HISS is a double range-separated hybrid. Each site is an O that was chosen for having the largest share of its cell's highest filled level in r²SCAN. \"HSE06, relaxed\" is no single point, but has each structure converged again in HSE06. At each charge DFT relaxed starting structures about the site. Where a first round of those gave a form of the wanted sort, with an even number of electrons, a learned potential proposed more. The lowest form of that sort was taken, which needn't be the lowest in the cell. Where hops were searched, it then settled, step by step, into any lower minimum that it reaches with its charge kept, either over less than 0.2 eV or, if that minimum is no hop away, by a way no higher than its lowest hop. The film wasn't annealed about it. No atom comes or goes, and charge 0 is the perfect film. At +2 two O are bonded, as a peroxide. The first starts lay within about 3.5 Å of the chosen O, and were followed wherever they relaxed to. At +1 one hole is trapped, within 4.2 Å of the chosen O, and may lie on other atoms. A single hole counts as trapped if two atoms have at least 0.45 of its spin in r²SCAN, by Hirshfeld's moments. r²SCAN tends to spread a hole, and to distort the film too little about it. It may find none where a hybrid would, and the hybrids' single points may bind one too weakly. That, or a missed form, would make the correlation energy U too low. So a hole was also relaxed in HSE06 directly, with the metals pushed back from one O near the defect, and the spin set there. It began from r²SCAN's lowest minimum, or from the form with no hole, and r²SCAN's starts may include its result. In \"HSE06, relaxed\", levels and comparisons between sites take the lower of the two forms, unless that hole went over 4.2 Å away. Where it's over 0.1 eV the lower, those comparisons leave out the other methods' values that involve this charge, as a film's means always do. They leave out those values in every method where HSE06's hole didn't stay at the defect, and r²SCAN's lies over 0.2 eV above one that spread or went elsewhere. A formation energy has the Fermi level at the same method's conduction edge and has Kumagai and Oba's correction for a charge's images. A level (q/q′) is the Fermi level at which those charges' lowest forms tie. Unless they say otherwise, levels are counted from the same method's conduction edge in the perfect cell, with its atoms at rest, so a positive one is in the band. The valence edge is that cell's highest filled level, and a level under it means that the holes would rather be in the band. Two charges' forms may lie at different places, and what is calculated from both then includes the energy of that move. A site that has no such form, as one that traps nothing, has no value. At 30 sites of ten such defects in three compositions, r²SCAN's search was repeated with up to twice the starts and other random shakes. Of their 55 forms, 51 kept their energy within 0.05 eV. The other four differed by 0.3 to 0.5 eV (20 to 35% of r²SCAN's mean gap), two each way, so a search can miss a lower form. In cells four times as large, relaxed again in r²SCAN at the lower cutoff and with no new search, 55 formation energies moved by 0.13 eV, and 39 levels by 0.12 (root mean squares; both about 9% of that gap). Those of charged added O, of two holes and of two trapped electrons moved by up to 0.5. One lone hole spread further there. At the same structures, 16 r²SCAN levels differed in VASP by 0.04 eV, and 47 formation energies by 0.08 (root mean squares; 3 and 6% of that gap). From each method's conduction edge, 27 two-electron levels of added O, and of N, F or Cl in an O's place, lay on average 0.60 eV higher in r²SCAN than in the RPA with G₀W₀'s edge, and 0.42 higher in HSE06 (20 and 14% of G₀W₀'s gap). DD-PBE0's and HISS's differed from the RPA's by 2 and 4% of it (root mean squares). No energy or level of this defect in an amorphous film was compared with a measurement, so those and their trends with composition are unchecked. We found no sound measured energy of a peroxide of In, Ga or Zn. In crystals, the enthalpies of making Li₂O₂, SrO₂ and BaO₂ from their metals' oxides and O₂ were compared with measured ones, at 298 K and with r²SCAN's harmonic modes. HSE06's were too high by 0.29 eV for each added O (a root mean square; 49% of their size), which misses our bar of 0.2 eV, DD-PBE0's by 49%, HISS's by 41% and r²SCAN's by 27%. HSE06's changes between metals were off by 17% of the measured changes, within our bar of 50%. In crystalline β-Ga₂O₃ a spin resonance is put down to a hole that traps itself on one O, though that is disputed. r²SCAN's search found none there, which is a miss. HSE06's direct relaxation was added after that, and so doesn't count, but traps one, with its level 0.14 eV (3% of the gap) over the valence edge. HSE06's gap of amorphous InGaZnO₄ is 21% under measured ones, and DD-PBE0's and HISS's are 8 to 9% over."], "members": [{"member": "cell 1, site 127", "r²SCAN": -0.16, "HSE06": 0.94, "DD-PBE0": 1.42, "HISS": 1.45, "HSE06, relaxed": 0.98}, {"member": "cell 2, site 127", "note": "Its charges' forms lie 4.2 Å apart.", "r²SCAN": -0.11, "HSE06": 1.07, "DD-PBE0": 1.56, "HISS": 1.53, "HSE06, relaxed": 1.07}, {"member": "cell 4, site 87", "note": "Its charges' forms lie 2.1 Å apart.", "r²SCAN": 0.24, "HSE06": 1.39, "DD-PBE0": 1.88, "HISS": 1.94, "HSE06, relaxed": 1.4}, {"member": "cell 5, site 82", "r²SCAN": -0.23, "HSE06": 0.79, "DD-PBE0": 1.25, "HISS": 1.11, "HSE06, relaxed": 0.83}, {"member": "cell 6, site 142", "r²SCAN": -0.3, "HSE06": 1.2, "DD-PBE0": 1.74, "HISS": 1.93, "HSE06, relaxed": 1.09}], "agreement": {"margin": 0.05, "all methods": {"on_each_member's_sign": {"agree": 1, "disagree": 4}, "on_each_pair's_order": {"agree": 5, "disagree": 3, "too_close_to_tell": 2}}, "HSE06 against r²SCAN": {"on_each_member's_sign": {"agree": 1, "disagree": 4}, "on_each_pair's_order": {"agree": 6, "disagree": 3, "too_close_to_tell": 1}, "mean_difference": 1.19, "mean_absolute_difference_as_percent_of_the_mean_size": 572.1, "mean_absolute_difference_in_changes_between_members_as_percent_of_their_mean_size": 86.7}, "DD-PBE0 against r²SCAN": {"on_each_member's_sign": {"agree": 1, "disagree": 4}, "on_each_pair's_order": {"agree": 6, "disagree": 3, "too_close_to_tell": 1}, "mean_difference": 1.68, "mean_absolute_difference_as_percent_of_the_mean_size": 808.7, "mean_absolute_difference_in_changes_between_members_as_percent_of_their_mean_size": 100.8}, "HISS against r²SCAN": {"on_each_member's_sign": {"agree": 1, "disagree": 4}, "on_each_pair's_order": {"agree": 5, "disagree": 3, "too_close_to_tell": 2}, "mean_difference": 1.7, "mean_absolute_difference_as_percent_of_the_mean_size": 819.2, "mean_absolute_difference_in_changes_between_members_as_percent_of_their_mean_size": 155.8}, "HSE06, relaxed against r²SCAN": {"on_each_member's_sign": {"agree": 1, "disagree": 4}, "on_each_pair's_order": {"agree": 6, "disagree": 2, "too_close_to_tell": 2}, "mean_difference": 1.19, "mean_absolute_difference_as_percent_of_the_mean_size": 570.2, "mean_absolute_difference_in_changes_between_members_as_percent_of_their_mean_size": 58.3}}}, {"quantity": "the level (+1/0) over the valence edge, in eV", "methods_and_checks": ["Plane-wave PAW DFT in our DFT code, in periodic amorphous cells of about 72 metal atoms that a learned potential quenched and r²SCAN relaxed. r²SCAN found the structures, and the hybrids are single points there. DD-PBE0 has 1/ε∞ of exact exchange, and HISS is a double range-separated hybrid. Each site is an O that was chosen for having the largest share of its cell's highest filled level in r²SCAN. \"HSE06, relaxed\" is no single point, but has each structure converged again in HSE06. At each charge DFT relaxed starting structures about the site. Where a first round of those gave a form of the wanted sort, with an even number of electrons, a learned potential proposed more. The lowest form of that sort was taken, which needn't be the lowest in the cell. Where hops were searched, it then settled, step by step, into any lower minimum that it reaches with its charge kept, either over less than 0.2 eV or, if that minimum is no hop away, by a way no higher than its lowest hop. The film wasn't annealed about it. No atom comes or goes, and charge 0 is the perfect film. At +2 two O are bonded, as a peroxide. The first starts lay within about 3.5 Å of the chosen O, and were followed wherever they relaxed to. At +1 one hole is trapped, within 4.2 Å of the chosen O, and may lie on other atoms. A single hole counts as trapped if two atoms have at least 0.45 of its spin in r²SCAN, by Hirshfeld's moments. r²SCAN tends to spread a hole, and to distort the film too little about it. It may find none where a hybrid would, and the hybrids' single points may bind one too weakly. That, or a missed form, would make the correlation energy U too low. So a hole was also relaxed in HSE06 directly, with the metals pushed back from one O near the defect, and the spin set there. It began from r²SCAN's lowest minimum, or from the form with no hole, and r²SCAN's starts may include its result. In \"HSE06, relaxed\", levels and comparisons between sites take the lower of the two forms, unless that hole went over 4.2 Å away. Where it's over 0.1 eV the lower, those comparisons leave out the other methods' values that involve this charge, as a film's means always do. They leave out those values in every method where HSE06's hole didn't stay at the defect, and r²SCAN's lies over 0.2 eV above one that spread or went elsewhere. A formation energy has the Fermi level at the same method's conduction edge and has Kumagai and Oba's correction for a charge's images. A level (q/q′) is the Fermi level at which those charges' lowest forms tie. Unless they say otherwise, levels are counted from the same method's conduction edge in the perfect cell, with its atoms at rest, so a positive one is in the band. The valence edge is that cell's highest filled level, and a level under it means that the holes would rather be in the band. Two charges' forms may lie at different places, and what is calculated from both then includes the energy of that move. A site that has no such form, as one that traps nothing, has no value. At 30 sites of ten such defects in three compositions, r²SCAN's search was repeated with up to twice the starts and other random shakes. Of their 55 forms, 51 kept their energy within 0.05 eV. The other four differed by 0.3 to 0.5 eV (20 to 35% of r²SCAN's mean gap), two each way, so a search can miss a lower form. In cells four times as large, relaxed again in r²SCAN at the lower cutoff and with no new search, 55 formation energies moved by 0.13 eV, and 39 levels by 0.12 (root mean squares; both about 9% of that gap). Those of charged added O, of two holes and of two trapped electrons moved by up to 0.5. One lone hole spread further there. At the same structures, 16 r²SCAN levels differed in VASP by 0.04 eV, and 47 formation energies by 0.08 (root mean squares; 3 and 6% of that gap). From each method's conduction edge, 27 two-electron levels of added O, and of N, F or Cl in an O's place, lay on average 0.60 eV higher in r²SCAN than in the RPA with G₀W₀'s edge, and 0.42 higher in HSE06 (20 and 14% of G₀W₀'s gap). DD-PBE0's and HISS's differed from the RPA's by 2 and 4% of it (root mean squares). No energy or level of this defect in an amorphous film was compared with a measurement, so those and their trends with composition are unchecked. We found no sound measured energy of a peroxide of In, Ga or Zn. In crystals, the enthalpies of making Li₂O₂, SrO₂ and BaO₂ from their metals' oxides and O₂ were compared with measured ones, at 298 K and with r²SCAN's harmonic modes. HSE06's were too high by 0.29 eV for each added O (a root mean square; 49% of their size), which misses our bar of 0.2 eV, DD-PBE0's by 49%, HISS's by 41% and r²SCAN's by 27%. HSE06's changes between metals were off by 17% of the measured changes, within our bar of 50%. In crystalline β-Ga₂O₃ a spin resonance is put down to a hole that traps itself on one O, though that is disputed. r²SCAN's search found none there, which is a miss. HSE06's direct relaxation was added after that, and so doesn't count, but traps one, with its level 0.14 eV (3% of the gap) over the valence edge. HSE06's gap of amorphous InGaZnO₄ is 21% under measured ones, and DD-PBE0's and HISS's are 8 to 9% over."], "members": [{"member": "cell 1, site 127", "r²SCAN": 0.02, "HSE06": 0.68, "DD-PBE0": 1.15, "HISS": 1.04, "HSE06, relaxed": 0.72}, {"member": "cell 2, site 127", "r²SCAN": -0.1, "HSE06": 0.6, "DD-PBE0": 1.08, "HISS": 1.1, "HSE06, relaxed": 0.62}, {"member": "cell 4, site 87", "r²SCAN": -0.1, "HSE06": 0.56, "DD-PBE0": 1.05, "HISS": 1.07, "HSE06, relaxed": 0.62}, {"member": "cell 5, site 82", "r²SCAN": -0.07, "HSE06": 0.64, "DD-PBE0": 1.13, "HISS": 1.15, "HSE06, relaxed": 0.69}, {"member": "cell 6, site 142", "r²SCAN": -0.1, "HSE06": 0.3, "DD-PBE0": 0.74, "HISS": 0.57, "HSE06, relaxed": 0.44}], "agreement": {"margin": 0.05, "all methods": {"on_each_member's_sign": {"agree": 0, "disagree": 4, "too_close_to_tell": 1}, "on_each_pair's_order": {"agree": 1, "disagree": 2, "too_close_to_tell": 7}}, "HSE06 against r²SCAN": {"on_each_member's_sign": {"agree": 0, "disagree": 4, "too_close_to_tell": 1}, "on_each_pair's_order": {"agree": 3, "disagree": 0, "too_close_to_tell": 7}, "mean_difference": 0.626, "mean_absolute_difference_as_percent_of_the_mean_size": 802.6, "mean_absolute_difference_in_changes_between_members_as_percent_of_their_mean_size": 244.4}, "DD-PBE0 against r²SCAN": {"on_each_member's_sign": {"agree": 0, "disagree": 4, "too_close_to_tell": 1}, "on_each_pair's_order": {"agree": 3, "disagree": 0, "too_close_to_tell": 7}, "mean_difference": 1.1, "mean_absolute_difference_as_percent_of_the_mean_size": 1410.3, "mean_absolute_difference_in_changes_between_members_as_percent_of_their_mean_size": 285.2}, "HISS against r²SCAN": {"on_each_member's_sign": {"agree": 0, "disagree": 4, "too_close_to_tell": 1}, "on_each_pair's_order": {"agree": 1, "disagree": 2, "too_close_to_tell": 7}, "mean_difference": 1.06, "mean_absolute_difference_as_percent_of_the_mean_size": 1353.8, "mean_absolute_difference_in_changes_between_members_as_percent_of_their_mean_size": 474.1}, "HSE06, relaxed against r²SCAN": {"on_each_member's_sign": {"agree": 0, "disagree": 4, "too_close_to_tell": 1}, "on_each_pair's_order": {"agree": 3, "disagree": 0, "too_close_to_tell": 7}, "mean_difference": 0.688, "mean_absolute_difference_as_percent_of_the_mean_size": 882.1, "mean_absolute_difference_in_changes_between_members_as_percent_of_their_mean_size": 170.4}}}, {"quantity": "the correlation energy U, which is the second electron's level less the first's, in eV", "methods_and_checks": ["Plane-wave PAW DFT in our DFT code, in periodic amorphous cells of about 72 metal atoms that a learned potential quenched and r²SCAN relaxed. r²SCAN found the structures, and the hybrids are single points there. DD-PBE0 has 1/ε∞ of exact exchange, and HISS is a double range-separated hybrid. Each site is an O that was chosen for having the largest share of its cell's highest filled level in r²SCAN. \"HSE06, relaxed\" is no single point, but has each structure converged again in HSE06. At each charge DFT relaxed starting structures about the site. Where a first round of those gave a form of the wanted sort, with an even number of electrons, a learned potential proposed more. The lowest form of that sort was taken, which needn't be the lowest in the cell. Where hops were searched, it then settled, step by step, into any lower minimum that it reaches with its charge kept, either over less than 0.2 eV or, if that minimum is no hop away, by a way no higher than its lowest hop. The film wasn't annealed about it. No atom comes or goes, and charge 0 is the perfect film. At +2 two O are bonded, as a peroxide. The first starts lay within about 3.5 Å of the chosen O, and were followed wherever they relaxed to. At +1 one hole is trapped, within 4.2 Å of the chosen O, and may lie on other atoms. A single hole counts as trapped if two atoms have at least 0.45 of its spin in r²SCAN, by Hirshfeld's moments. r²SCAN tends to spread a hole, and to distort the film too little about it. It may find none where a hybrid would, and the hybrids' single points may bind one too weakly. That, or a missed form, would make the correlation energy U too low. So a hole was also relaxed in HSE06 directly, with the metals pushed back from one O near the defect, and the spin set there. It began from r²SCAN's lowest minimum, or from the form with no hole, and r²SCAN's starts may include its result. In \"HSE06, relaxed\", levels and comparisons between sites take the lower of the two forms, unless that hole went over 4.2 Å away. Where it's over 0.1 eV the lower, those comparisons leave out the other methods' values that involve this charge, as a film's means always do. They leave out those values in every method where HSE06's hole didn't stay at the defect, and r²SCAN's lies over 0.2 eV above one that spread or went elsewhere. A formation energy has the Fermi level at the same method's conduction edge and has Kumagai and Oba's correction for a charge's images. A level (q/q′) is the Fermi level at which those charges' lowest forms tie. Unless they say otherwise, levels are counted from the same method's conduction edge in the perfect cell, with its atoms at rest, so a positive one is in the band. The valence edge is that cell's highest filled level, and a level under it means that the holes would rather be in the band. Two charges' forms may lie at different places, and what is calculated from both then includes the energy of that move. A site that has no such form, as one that traps nothing, has no value. At 30 sites of ten such defects in three compositions, r²SCAN's search was repeated with up to twice the starts and other random shakes. Of their 55 forms, 51 kept their energy within 0.05 eV. The other four differed by 0.3 to 0.5 eV (20 to 35% of r²SCAN's mean gap), two each way, so a search can miss a lower form. In cells four times as large, relaxed again in r²SCAN at the lower cutoff and with no new search, 55 formation energies moved by 0.13 eV, and 39 levels by 0.12 (root mean squares; both about 9% of that gap). Those of charged added O, of two holes and of two trapped electrons moved by up to 0.5. One lone hole spread further there. At the same structures, 16 r²SCAN levels differed in VASP by 0.04 eV, and 47 formation energies by 0.08 (root mean squares; 3 and 6% of that gap). From each method's conduction edge, 27 two-electron levels of added O, and of N, F or Cl in an O's place, lay on average 0.60 eV higher in r²SCAN than in the RPA with G₀W₀'s edge, and 0.42 higher in HSE06 (20 and 14% of G₀W₀'s gap). DD-PBE0's and HISS's differed from the RPA's by 2 and 4% of it (root mean squares). No energy or level of this defect in an amorphous film was compared with a measurement, so those and their trends with composition are unchecked. We found no sound measured energy of a peroxide of In, Ga or Zn. In crystals, the enthalpies of making Li₂O₂, SrO₂ and BaO₂ from their metals' oxides and O₂ were compared with measured ones, at 298 K and with r²SCAN's harmonic modes. HSE06's were too high by 0.29 eV for each added O (a root mean square; 49% of their size), which misses our bar of 0.2 eV, DD-PBE0's by 49%, HISS's by 41% and r²SCAN's by 27%. HSE06's changes between metals were off by 17% of the measured changes, within our bar of 50%. In crystalline β-Ga₂O₃ a spin resonance is put down to a hole that traps itself on one O, though that is disputed. r²SCAN's search found none there, which is a miss. HSE06's direct relaxation was added after that, and so doesn't count, but traps one, with its level 0.14 eV (3% of the gap) over the valence edge. HSE06's gap of amorphous InGaZnO₄ is 21% under measured ones, and DD-PBE0's and HISS's are 8 to 9% over."], "members": [{"member": "cell 1, site 127", "r²SCAN": 0.19, "HSE06": -0.25, "DD-PBE0": -0.27, "HISS": -0.41, "HSE06, relaxed": -0.25}, {"member": "cell 2, site 127", "note": "Its charges' forms lie 4.2 Å apart.", "r²SCAN": 0.01, "HSE06": -0.47, "DD-PBE0": -0.47, "HISS": -0.43, "HSE06, relaxed": -0.45}, {"member": "cell 4, site 87", "note": "Its charges' forms lie 2.1 Å apart.", "r²SCAN": -0.34, "HSE06": -0.83, "DD-PBE0": -0.83, "HISS": -0.87, "HSE06, relaxed": -0.78}, {"member": "cell 5, site 82", "r²SCAN": 0.16, "HSE06": -0.15, "DD-PBE0": -0.12, "HISS": 0.04, "HSE06, relaxed": -0.14}, {"member": "cell 6, site 142", "r²SCAN": 0.2, "HSE06": -0.9, "DD-PBE0": -1.0, "HISS": -1.36, "HSE06, relaxed": -0.66}], "agreement": {"margin": 0.05, "all methods": {"on_each_member's_sign": {"agree": 1, "disagree": 3, "too_close_to_tell": 1}, "on_each_pair's_order": {"agree": 4, "disagree": 2, "too_close_to_tell": 4}}, "HSE06 against r²SCAN": {"on_each_member's_sign": {"agree": 1, "disagree": 3, "too_close_to_tell": 1}, "on_each_pair's_order": {"agree": 5, "disagree": 2, "too_close_to_tell": 3}, "mean_difference": -0.564, "mean_absolute_difference_as_percent_of_the_mean_size": 313.3, "mean_absolute_difference_in_changes_between_members_as_percent_of_their_mean_size": 129.4}, "DD-PBE0 against r²SCAN": {"on_each_member's_sign": {"agree": 1, "disagree": 3, "too_close_to_tell": 1}, "on_each_pair's_order": {"agree": 5, "disagree": 2, "too_close_to_tell": 3}, "mean_difference": -0.582, "mean_absolute_difference_as_percent_of_the_mean_size": 323.3, "mean_absolute_difference_in_changes_between_members_as_percent_of_their_mean_size": 148.4}, "HISS against r²SCAN": {"on_each_member's_sign": {"agree": 1, "disagree": 2, "too_close_to_tell": 2}, "on_each_pair's_order": {"agree": 4, "disagree": 2, "too_close_to_tell": 4}, "mean_difference": -0.65, "mean_absolute_difference_as_percent_of_the_mean_size": 361.1, "mean_absolute_difference_in_changes_between_members_as_percent_of_their_mean_size": 241.3}, "HSE06, relaxed against r²SCAN": {"on_each_member's_sign": {"agree": 1, "disagree": 3, "too_close_to_tell": 1}, "on_each_pair's_order": {"agree": 6, "disagree": 1, "too_close_to_tell": 3}, "mean_difference": -0.5, "mean_absolute_difference_as_percent_of_the_mean_size": 277.8, "mean_absolute_difference_in_changes_between_members_as_percent_of_their_mean_size": 90.5}}}, {"quantity": "the formation energy at charge +2, in eV", "methods_and_checks": ["Plane-wave PAW DFT in our DFT code, in periodic amorphous cells of about 72 metal atoms that a learned potential quenched and r²SCAN relaxed. r²SCAN found the structures, and the hybrids are single points there. DD-PBE0 has 1/ε∞ of exact exchange, and HISS is a double range-separated hybrid. Each site is an O that was chosen for having the largest share of its cell's highest filled level in r²SCAN. \"HSE06, relaxed\" is no single point, but has each structure converged again in HSE06. At each charge DFT relaxed starting structures about the site. Where a first round of those gave a form of the wanted sort, with an even number of electrons, a learned potential proposed more. The lowest form of that sort was taken, which needn't be the lowest in the cell. Where hops were searched, it then settled, step by step, into any lower minimum that it reaches with its charge kept, either over less than 0.2 eV or, if that minimum is no hop away, by a way no higher than its lowest hop. The film wasn't annealed about it. No atom comes or goes, and charge 0 is the perfect film. At +2 two O are bonded, as a peroxide. The first starts lay within about 3.5 Å of the chosen O, and were followed wherever they relaxed to. At +1 one hole is trapped, within 4.2 Å of the chosen O, and may lie on other atoms. A single hole counts as trapped if two atoms have at least 0.45 of its spin in r²SCAN, by Hirshfeld's moments. r²SCAN tends to spread a hole, and to distort the film too little about it. It may find none where a hybrid would, and the hybrids' single points may bind one too weakly. That, or a missed form, would make the correlation energy U too low. So a hole was also relaxed in HSE06 directly, with the metals pushed back from one O near the defect, and the spin set there. It began from r²SCAN's lowest minimum, or from the form with no hole, and r²SCAN's starts may include its result. In \"HSE06, relaxed\", levels and comparisons between sites take the lower of the two forms, unless that hole went over 4.2 Å away. Where it's over 0.1 eV the lower, those comparisons leave out the other methods' values that involve this charge, as a film's means always do. They leave out those values in every method where HSE06's hole didn't stay at the defect, and r²SCAN's lies over 0.2 eV above one that spread or went elsewhere. A formation energy has the Fermi level at the same method's conduction edge and has Kumagai and Oba's correction for a charge's images. A level (q/q′) is the Fermi level at which those charges' lowest forms tie. Unless they say otherwise, levels are counted from the same method's conduction edge in the perfect cell, with its atoms at rest, so a positive one is in the band. The valence edge is that cell's highest filled level, and a level under it means that the holes would rather be in the band. Two charges' forms may lie at different places, and what is calculated from both then includes the energy of that move. A site that has no such form, as one that traps nothing, has no value. At 30 sites of ten such defects in three compositions, r²SCAN's search was repeated with up to twice the starts and other random shakes. Of their 55 forms, 51 kept their energy within 0.05 eV. The other four differed by 0.3 to 0.5 eV (20 to 35% of r²SCAN's mean gap), two each way, so a search can miss a lower form. In cells four times as large, relaxed again in r²SCAN at the lower cutoff and with no new search, 55 formation energies moved by 0.13 eV, and 39 levels by 0.12 (root mean squares; both about 9% of that gap). Those of charged added O, of two holes and of two trapped electrons moved by up to 0.5. One lone hole spread further there. At the same structures, 16 r²SCAN levels differed in VASP by 0.04 eV, and 47 formation energies by 0.08 (root mean squares; 3 and 6% of that gap). From each method's conduction edge, 27 two-electron levels of added O, and of N, F or Cl in an O's place, lay on average 0.60 eV higher in r²SCAN than in the RPA with G₀W₀'s edge, and 0.42 higher in HSE06 (20 and 14% of G₀W₀'s gap). DD-PBE0's and HISS's differed from the RPA's by 2 and 4% of it (root mean squares). No energy or level of this defect in an amorphous film was compared with a measurement, so those and their trends with composition are unchecked. We found no sound measured energy of a peroxide of In, Ga or Zn. In crystals, the enthalpies of making Li₂O₂, SrO₂ and BaO₂ from their metals' oxides and O₂ were compared with measured ones, at 298 K and with r²SCAN's harmonic modes. HSE06's were too high by 0.29 eV for each added O (a root mean square; 49% of their size), which misses our bar of 0.2 eV, DD-PBE0's by 49%, HISS's by 41% and r²SCAN's by 27%. HSE06's changes between metals were off by 17% of the measured changes, within our bar of 50%. In crystalline β-Ga₂O₃ a spin resonance is put down to a hole that traps itself on one O, though that is disputed. r²SCAN's search found none there, which is a miss. HSE06's direct relaxation was added after that, and so doesn't count, but traps one, with its level 0.14 eV (3% of the gap) over the valence edge. HSE06's gap of amorphous InGaZnO₄ is 21% under measured ones, and DD-PBE0's and HISS's are 8 to 9% over."], "members": [{"member": "cell 1, site 127", "r²SCAN": 2.48, "HSE06": 2.86, "DD-PBE0": 3.62, "HISS": 3.89, "HSE06, relaxed": 2.89}, {"member": "cell 2, site 127", "r²SCAN": 2.71, "HSE06": 3.06, "DD-PBE0": 3.81, "HISS": 3.99, "HSE06, relaxed": 3.08}, {"member": "cell 3, site 101", "note": "Its defect led to a lower form of the cell.", "r²SCAN": 2.85, "HSE06": 3.18, "DD-PBE0": 3.91, "HISS": 3.95, "HSE06, relaxed": 3.23}, {"member": "cell 4, site 87", "r²SCAN": 1.91, "HSE06": 2.22, "DD-PBE0": 2.96, "HISS": 3.02, "HSE06, relaxed": 2.26}, {"member": "cell 5, site 82", "r²SCAN": 2.54, "HSE06": 2.98, "DD-PBE0": 3.74, "HISS": 4.05, "HSE06, relaxed": 3.02}, {"member": "cell 6, site 142", "r²SCAN": 2.43, "HSE06": 2.77, "DD-PBE0": 3.51, "HISS": 3.58, "HSE06, relaxed": 2.88}], "agreement": {"margin": 0.05, "all methods": {"on_each_member's_sign": {"agree": 6, "disagree": 0}, "on_each_pair's_order": {"agree": 11, "disagree": 2, "too_close_to_tell": 2}}, "HSE06 against r²SCAN": {"on_each_member's_sign": {"agree": 6, "disagree": 0}, "on_each_pair's_order": {"agree": 14, "disagree": 0, "too_close_to_tell": 1}, "mean_difference": 0.358, "mean_absolute_difference_as_percent_of_the_mean_size": 14.4, "mean_absolute_difference_in_changes_between_members_as_percent_of_their_mean_size": 14.5}, "DD-PBE0 against r²SCAN": {"on_each_member's_sign": {"agree": 6, "disagree": 0}, "on_each_pair's_order": {"agree": 14, "disagree": 0, "too_close_to_tell": 1}, "mean_difference": 1.1, "mean_absolute_difference_as_percent_of_the_mean_size": 44.4, "mean_absolute_difference_in_changes_between_members_as_percent_of_their_mean_size": 18.0}, "HISS against r²SCAN": {"on_each_member's_sign": {"agree": 6, "disagree": 0}, "on_each_pair's_order": {"agree": 11, "disagree": 2, "too_close_to_tell": 2}, "mean_difference": 1.26, "mean_absolute_difference_as_percent_of_the_mean_size": 50.7, "mean_absolute_difference_in_changes_between_members_as_percent_of_their_mean_size": 55.0}, "HSE06, relaxed against r²SCAN": {"on_each_member's_sign": {"agree": 6, "disagree": 0}, "on_each_pair's_order": {"agree": 14, "disagree": 0, "too_close_to_tell": 1}, "mean_difference": 0.407, "mean_absolute_difference_as_percent_of_the_mean_size": 16.4, "mean_absolute_difference_in_changes_between_members_as_percent_of_their_mean_size": 16.4}}}, {"quantity": "the formation energy at charge +1, in eV", "methods_and_checks": ["Plane-wave PAW DFT in our DFT code, in periodic amorphous cells of about 72 metal atoms that a learned potential quenched and r²SCAN relaxed. r²SCAN found the structures, and the hybrids are single points there. DD-PBE0 has 1/ε∞ of exact exchange, and HISS is a double range-separated hybrid. Each site is an O that was chosen for having the largest share of its cell's highest filled level in r²SCAN. \"HSE06, relaxed\" is no single point, but has each structure converged again in HSE06. At each charge DFT relaxed starting structures about the site. Where a first round of those gave a form of the wanted sort, with an even number of electrons, a learned potential proposed more. The lowest form of that sort was taken, which needn't be the lowest in the cell. Where hops were searched, it then settled, step by step, into any lower minimum that it reaches with its charge kept, either over less than 0.2 eV or, if that minimum is no hop away, by a way no higher than its lowest hop. The film wasn't annealed about it. No atom comes or goes, and charge 0 is the perfect film. At +2 two O are bonded, as a peroxide. The first starts lay within about 3.5 Å of the chosen O, and were followed wherever they relaxed to. At +1 one hole is trapped, within 4.2 Å of the chosen O, and may lie on other atoms. A single hole counts as trapped if two atoms have at least 0.45 of its spin in r²SCAN, by Hirshfeld's moments. r²SCAN tends to spread a hole, and to distort the film too little about it. It may find none where a hybrid would, and the hybrids' single points may bind one too weakly. That, or a missed form, would make the correlation energy U too low. So a hole was also relaxed in HSE06 directly, with the metals pushed back from one O near the defect, and the spin set there. It began from r²SCAN's lowest minimum, or from the form with no hole, and r²SCAN's starts may include its result. In \"HSE06, relaxed\", levels and comparisons between sites take the lower of the two forms, unless that hole went over 4.2 Å away. Where it's over 0.1 eV the lower, those comparisons leave out the other methods' values that involve this charge, as a film's means always do. They leave out those values in every method where HSE06's hole didn't stay at the defect, and r²SCAN's lies over 0.2 eV above one that spread or went elsewhere. A formation energy has the Fermi level at the same method's conduction edge and has Kumagai and Oba's correction for a charge's images. A level (q/q′) is the Fermi level at which those charges' lowest forms tie. Unless they say otherwise, levels are counted from the same method's conduction edge in the perfect cell, with its atoms at rest, so a positive one is in the band. The valence edge is that cell's highest filled level, and a level under it means that the holes would rather be in the band. Two charges' forms may lie at different places, and what is calculated from both then includes the energy of that move. A site that has no such form, as one that traps nothing, has no value. At 30 sites of ten such defects in three compositions, r²SCAN's search was repeated with up to twice the starts and other random shakes. Of their 55 forms, 51 kept their energy within 0.05 eV. The other four differed by 0.3 to 0.5 eV (20 to 35% of r²SCAN's mean gap), two each way, so a search can miss a lower form. In cells four times as large, relaxed again in r²SCAN at the lower cutoff and with no new search, 55 formation energies moved by 0.13 eV, and 39 levels by 0.12 (root mean squares; both about 9% of that gap). Those of charged added O, of two holes and of two trapped electrons moved by up to 0.5. One lone hole spread further there. At the same structures, 16 r²SCAN levels differed in VASP by 0.04 eV, and 47 formation energies by 0.08 (root mean squares; 3 and 6% of that gap). From each method's conduction edge, 27 two-electron levels of added O, and of N, F or Cl in an O's place, lay on average 0.60 eV higher in r²SCAN than in the RPA with G₀W₀'s edge, and 0.42 higher in HSE06 (20 and 14% of G₀W₀'s gap). DD-PBE0's and HISS's differed from the RPA's by 2 and 4% of it (root mean squares). No energy or level of this defect in an amorphous film was compared with a measurement, so those and their trends with composition are unchecked. We found no sound measured energy of a peroxide of In, Ga or Zn. In crystals, the enthalpies of making Li₂O₂, SrO₂ and BaO₂ from their metals' oxides and O₂ were compared with measured ones, at 298 K and with r²SCAN's harmonic modes. HSE06's were too high by 0.29 eV for each added O (a root mean square; 49% of their size), which misses our bar of 0.2 eV, DD-PBE0's by 49%, HISS's by 41% and r²SCAN's by 27%. HSE06's changes between metals were off by 17% of the measured changes, within our bar of 50%. In crystalline β-Ga₂O₃ a spin resonance is put down to a hole that traps itself on one O, though that is disputed. r²SCAN's search found none there, which is a miss. HSE06's direct relaxation was added after that, and so doesn't count, but traps one, with its level 0.14 eV (3% of the gap) over the valence edge. HSE06's gap of amorphous InGaZnO₄ is 21% under measured ones, and DD-PBE0's and HISS's are 8 to 9% over."], "members": [{"member": "cell 1, site 127", "r²SCAN": 1.15, "HSE06": 1.56, "DD-PBE0": 1.94, "HISS": 2.15, "HSE06, relaxed": 1.57}, {"member": "cell 2, site 127", "r²SCAN": 1.35, "HSE06": 1.76, "DD-PBE0": 2.14, "HISS": 2.21, "HSE06, relaxed": 1.76}, {"member": "cell 4, site 87", "r²SCAN": 1.13, "HSE06": 1.52, "DD-PBE0": 1.9, "HISS": 1.95, "HSE06, relaxed": 1.52}, {"member": "cell 5, site 82", "r²SCAN": 1.19, "HSE06": 1.56, "DD-PBE0": 1.93, "HISS": 2.0, "HSE06, relaxed": 1.58}, {"member": "cell 6, site 142", "r²SCAN": 1.12, "HSE06": 1.84, "DD-PBE0": 2.26, "HISS": 2.47, "HSE06, relaxed": 1.77}], "agreement": {"margin": 0.05, "all methods": {"on_each_member's_sign": {"agree": 5, "disagree": 0}, "on_each_pair's_order": {"agree": 3, "disagree": 2, "too_close_to_tell": 5}}, "HSE06 against r²SCAN": {"on_each_member's_sign": {"agree": 5, "disagree": 0}, "on_each_pair's_order": {"agree": 3, "disagree": 2, "too_close_to_tell": 5}, "mean_difference": 0.46, "mean_absolute_difference_as_percent_of_the_mean_size": 38.7, "mean_absolute_difference_in_changes_between_members_as_percent_of_their_mean_size": 138.5}, "DD-PBE0 against r²SCAN": {"on_each_member's_sign": {"agree": 5, "disagree": 0}, "on_each_pair's_order": {"agree": 3, "disagree": 2, "too_close_to_tell": 5}, "mean_difference": 0.846, "mean_absolute_difference_as_percent_of_the_mean_size": 71.2, "mean_absolute_difference_in_changes_between_members_as_percent_of_their_mean_size": 157.7}, "HISS against r²SCAN": {"on_each_member's_sign": {"agree": 5, "disagree": 0}, "on_each_pair's_order": {"agree": 3, "disagree": 2, "too_close_to_tell": 5}, "mean_difference": 0.968, "mean_absolute_difference_as_percent_of_the_mean_size": 81.5, "mean_absolute_difference_in_changes_between_members_as_percent_of_their_mean_size": 242.3}, "HSE06, relaxed against r²SCAN": {"on_each_member's_sign": {"agree": 5, "disagree": 0}, "on_each_pair's_order": {"agree": 4, "disagree": 1, "too_close_to_tell": 5}, "mean_difference": 0.452, "mean_absolute_difference_as_percent_of_the_mean_size": 38.0, "mean_absolute_difference_in_changes_between_members_as_percent_of_their_mean_size": 105.8}}}]}